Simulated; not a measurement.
{"formula": "Na2BeSiO4", "space_group": "P2_1/c", "property": "large polarons", "method": {"name": "r²SCAN, by Fröhlich's model and Feynman's solution of it, from the band masses, the Born charges and the vibrations at Γ", "program": "dft", "known_error": "In our tests on six simple semiconductors and halides, the electrons' coupling lay within 20% of the value that follows from measurements in five (listed by Devreese, arXiv:cond-mat/0004497) and was half of it in CuCl (whose measured phonon we took from memory), and holes, edges of d or f bands and compounds of Pb, Bi or Po weren't tested."}, "notes": ["Masses are in electron masses, at the polar phonons' energy from each band edge, and α is the Fröhlich coupling. The model leaves out short-range forces, which can trap a carrier whatever its α.", "Here k is in the reciprocal vectors of the cell that is given.", "The remaining notes are on the crystal's structure and ground state.", "The gap in r²SCAN is typically 20 to 30% too narrow, by our tests."], "values": {"electron_frohlich_coupling": 2.52, "electron_polaron_binding_meV": 183, "electron_polaron_mass_m_e": 0.82, "hole_frohlich_coupling": 8.38, "hole_polaron_binding_meV": null, "hole_polaron_mass_m_e": null, "mean_longitudinal_polar_phonon_meV": 70}, "structure": {"cell": {"a": 7.023, "b": 4.938, "c": 9.896, "beta": 90.03}, "sites": [["Na", "4e", 0.0015, 0.2097, 0.1102], ["Na", "4e", 0.2642, 0.6837, 0.1397], ["Be", "4e", 0.499, 0.6582, 0.412], ["Si", "4e", 0.278, 0.156, 0.3419], ["O", "4e", 0.0605, 0.2354, 0.3756], ["O", "4e", 0.3143, 0.6635, 0.8787], ["O", "4e", 0.3174, 0.207, 0.1807], ["O", "4e", 0.4385, 0.168, 0.9254]], "relaxed_in": "r²SCAN", "starting_structure": "a calculated one from the Materials Project"}, "ground_state": {"method": "r²SCAN", "program": "dft", "energy_above_hull_meV_per_atom": 0, "magnetic_order": "none"}, "notes_on_the_results": {"notes": ["ε∞ is 2.49 and ε₀ is 6.54, and 1/ε∞ − 1/ε₀, as a mean over directions, is 0.246. The longitudinal polar modes that screen most lie between 27 and 133 meV. One mean stands for them only roughly.", "Electrons, at Γ: the conductivity mass is 0.49, and α uses ⟨√m⟩² = 0.49. Summed over the polar modes, α is 2.52, and with a mean phonon of 70 meV the length √(ħ/2mω) is 10.5 Å. The polaron is bound by 183 meV, and its mass is 0.82.", "Holes, at the zone-boundary point k = (0, 0.5, 0): the conductivity mass is 7.2, and α uses ⟨√m⟩² = 5.4, over 2 bands. Summed over the polar modes, α is 8.38, and with a mean phonon of 70 meV the length √(ħ/2mω) is 3.2 Å. The polaron is bound by 728 meV, and its mass is 340. The bands' mixing, which is left out, would make the polaron heavier. By direction and band, the masses run from about 2.8 to 12 or more, so one mass stands for them only roughly. The polaron's binding and mass count as no value, since so strongly coupled a carrier may well trap itself and hop, which a large polaron's model doesn't describe. Many carriers would lie further from the edge than the band was followed, so the conductivity mass and the polaron's mass are rough.", "Each band within 0.12 eV of an edge is calculated out to 0.4 Å⁻¹ from it, and interpolated smoothly between the calculated directions. The conductivity mass is from the carriers' mean squared speed in those bands, by Boltzmann's weights. Their kT is set to two fifths of the phonons' energy, so that a parabolic band's current would be carried at that energy.", "For the coupling and the range of masses, a band is taken as a parabola in each direction, which understates α and the polaron's mass where it flattens further out. Where it doesn't reach the phonons' energy, the parabola is fitted where it comes nearest to that, and is rough. In the coupling, a split-off band counts by its Boltzmann factor at 300 K, or is left out if it's over 0.04 eV away and flat in some direction. A polaron's mass is the conductivity mass times the factor that Feynman's whole solution gives for the ellipsoid that best fits its band."]}, "run_times": {"this_property": ["r²SCAN DFPT Γ-point phonons, permittivity and Born charges with their ground state (32 atoms, 32 k-points, further k-points of its own for the field's response): 40 s on 16 vCPUs (AMD EPYC).", "r²SCAN single point with band energies, 2 runs (32 atoms, 32 k-points, bands at 105 k-points): 16 to 25 s each on 16 vCPUs (Intel Xeon).", "Together these used 22 vCPU-minutes."]}}